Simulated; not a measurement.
{"formula": "K3MgNp2O9", "space_group": "P3m1", "property": "relaxed structure and formation energy", "method": {"name": "r²SCAN+U (U = 1 eV on Np)", "program": "dft", "known_error": "On 18 oxides and halides of Np and Pu in our tests, each left out of the fit of its elements' energies, it missed measured formation enthalpies by 0.04 eV per atom on average, but, partly against estimated enthalpies, it put some halides 0.05 to 0.27 too low."}, "notes": ["A learned potential took the relaxation's first steps, and DFT finished it. No distortion of lower symmetry was looked for, except any that an order of spins or orbitals brings, so the crystal may be unstable against one.", "The values with spin–orbit coupling rest on a further run, with no atom moved and the spins started along c. All the others leave it out.", "The hull is built from a list of measured and predicted phases of these elements, in the same method. Most of those were relaxed by a learned potential and then loosely by DFT, which in a few left the potential's cell as it was.", "The energies of the metals with a U, and of O₂, F₂ and Cl₂, each have a shift that is fitted to measured formation enthalpies.", "A label such as K1 counts that element's sites, in the structure's order.", "The formation energy is relative to bcc K, hcp Mg, Np's fitted energy and O₂'s fitted energy.", "Our list of phases has no other structure of this formula, so none was compared.", "The moments on neptunium are the spins alone, without the orbital moment, which opposes the spin and is usually as large or larger. The real moments on neptunium, and their order, may be quite different, or they may vanish.", "Neptunium has no stable isotope, so this crystal is radioactive.", "Its gap is called direct or indirect in the zone of the magnetic cell, which is twice as large as the crystal's primitive cell and folds its bands.", "The formation energy isn't corrected for spin–orbit coupling.", "In our tests on NpO₂ and PuO₂, the gap in r²SCAN+U was 0.9 to 1.4 eV too narrow (against the measured gaps in McCleskey et al., J. Appl. Phys. 113, 013515, 2013).", "With spin–orbit coupling a gap in r²SCAN+U is usually too narrow, so it needn't be nearer the real one than the gap without.", "r²SCAN+U can choose the wrong magnetic order, or give one to a crystal that really has none.", "With a U, an order of the f orbitals can distort a crystal far more than it really does."], "caution": "Some of these results are doubtful; see the notes after them.", "structure": {"cell": {"a": 5.865, "c": 7.211}, "sites": [["K", "1a", 0, 0, 0], ["K", "1b", "1/3", "2/3", 0.3373], ["K", "1c", "2/3", "1/3", 0.6532], ["Mg", "1a", 0, 0, 0.4908], ["Np", "1b", "1/3", "2/3", 0.8204], ["Np", "1c", "2/3", "1/3", 0.1751], ["O", "3d", 0.1728, 0.8272, 0.6685], ["O", "3d", 0.4971, 0.5029, 0.9915], ["O", "3d", 0.8293, 0.1707, 0.326]], "relaxed_in": "r²SCAN+U (U = 1 eV on Np)", "before_relaxation": {"source": "a calculated one from the Alexandria database", "space_group": "P-3m1", "cell": {"a": 5.928, "c": 7.278}, "sites": [["K", "1a", 0, 0, 0], ["K", "2d", "1/3", "2/3", 0.3421], ["Mg", "1b", 0, 0, 0.5], ["Np", "2d", "1/3", "2/3", 0.8245], ["O", "3e", 0.5, 0, 0], ["O", "6i", 0.1724, 0.8276, 0.6723]]}}, "values": {"formation_energy_eV_per_atom": -2.62, "energy_above_hull_meV_per_atom": 64, "band_gap_eV": 1.28, "gap_is_direct": false, "least_direct_gap_eV": 1.29, "density_g_per_cm3": 5.87, "volume_Å3_per_atom": 14.32, "magnetic_order": "antiferromagnetic", "kind_of_order_is_decided_in_this_method": false, "net_moment_μB_per_formula_unit": 0.0, "band_gap_with_spin_orbit_eV": 0.87, "dimensions_of_bonding": 3, "is_polar": true, "nearest_neighbours_Å": {"Np–O": 1.96, "Mg–O": 2.1, "K–O": 2.88}, "neighbours": {"K1, K2 and K3": "12 O at 2.88 to 3.00 Å [KO₁₂ cuboctahedron]", "Mg": "6 O (3 at 2.10 and 3 at 2.17 Å) [MgO₆ octahedron]", "Np1": "6 O (3 at 1.96 and 3 at 2.07 Å) [NpO₆ octahedron]", "Np2": "6 O (3 at 1.98 and 3 at 2.17 Å) [NpO₆ octahedron]", "O1 and O3": "1 Np at 1.96 to 1.98 Å, 1 Mg at 2.10 to 2.17 Å and 4 K at 2.88 to 2.97 Å", "O2": "2 Np at 2.07 and 2.17 Å (179° apart) and 4 K (2 at 2.93, 1 at 2.99 and 1 at 3.00 Å)"}, "shortest_distances_of_other_pairs_Å": {"K–Np": 3.45, "K–Mg": 3.54}, "lowest_mixture_of_other_formulas": [{"formula": "K2NpO4", "space_group": "I4/mmm", "share_of_atoms": 0.467, "formation_energy_eV_per_atom": -2.67, "structure_is_from": "the Materials Project"}, {"formula": "K2Np2O7", "space_group": "Imma", "share_of_atoms": 0.367, "formation_energy_eV_per_atom": -2.816, "structure_is_from": "Alexandria"}, {"formula": "MgO", "space_group": "Fm-3m", "share_of_atoms": 0.133, "formation_energy_eV_per_atom": -3.047, "structure_is_from": "the Materials Project"}, {"formula": "O2", "share_of_atoms": 0.033}], "energy_above_that_mixture_meV_per_atom": 64}, "notes_on_the_results": {"notes": ["The lowest orders that were compared lie within 1 meV per magnetic atom of each other, so in this method the crystal would order only below about 10 K, if at all, unless other pairs of spins couple more strongly.", "The crystal's relaxation began in space group P-3m1 with 15 atoms in the primitive cell, and didn't keep that symmetry.", "Through its 6 O, Mg shares corners with 6 Np. Through its 6 O, each Np shares corners with 3 Mg and 3 Np (Np–O–Np 179°). That count leaves out K.", "The magnetic order is undecided, since the lowest states are too close to rank with confidence.", "Occupations of the f shells' natural orbitals, out of 1 for each spin, with U = 1 eV on Np: Np2, majority 1.00, 0.35, 0.34 × 2, 0.17, 0.14 × 2 and minority 0.25 × 3, 0.16, 0.13 × 2, 0.00; Np1, majority 0.38 × 2, 0.37, 0.24, 0.22 × 2, 0.00 and minority 0.38, 0.37 × 2, 0.24, 0.22 × 2, 0.00. These 5f orbitals are found without spin–orbit coupling, which would mix them, so the real states are combinations of them.", "The electrons with a U may settle in several states, and this is the lowest that a search found in this cell. The orbitals with a U have less symmetry than the starting structure, and the atoms were free to follow."]}, "run_times": {"relaxation_and_ground_state": ["The learned potential PET-OMat, first guess at the structure, which DFT may not use (15 atoms): 9 s on 4 vCPUs (AMD EPYC).", "r²SCAN+U single point, 11 runs: from 26 s to 80 s (both of those: 15 atoms, 4×4×4 k-mesh, spin-polarised) on 4 vCPUs (Intel Xeon), summing to 10 min.", "r²SCAN+U single point, 5 runs (spin-polarised): from 28 s (15 atoms, 4×4×4 k-mesh) to 3.5 min (30 atoms, 120 k-points) on 16 vCPUs (Intel Xeon), summing to 6.2 min.", "r²SCAN+U search for the lowest filling of the orbitals, 3 runs (spin-polarised, light settings): from 48 s (30 atoms, 8 k-points) to 4.5 min (15 atoms, 18 k-points) on 4 vCPUs (Intel Xeon), summing to 9.6 min.", "r²SCAN+U relaxation, 2 runs (15 atoms, spin-polarised): 17 s (4×4×4 k-mesh, 2 steps) and 1.8 min (100 k-points, 9 steps) on 16 vCPUs.", "r²SCAN+U single point with band energies, 4 runs (30 atoms, spin-polarised): from 72 s (18 k-points, bands at 14 k-points) to 4.9 min (120 k-points, bands at 74 k-points) on 16 vCPUs (Intel Xeon), summing to 13 min.", "r²SCAN+U+SOC single point with band energies, 2 runs (30 atoms, 18 k-points): 2.5 min (bands at 14 k-points) and 27 min (with a search for the band edges over many further k-points) on 16 vCPUs.", "Together these used 15 vCPU-hours."]}}